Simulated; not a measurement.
{"subject": "ZnO with B on 2.78% of the Zn sites (1.2×10²¹ cm⁻³)", "series": ["Dopants on 2.78% of the Zn sites of ZnO (1.2×10²¹ cm⁻³)", "B on Zn in ZnO"], "host": {"name": "ZnO", "space_group": "P6_3mc", "conventional_vectors_ang": {"a": [3.235, 0.0, 0.0], "b": [-1.618, 2.802, 0.0], "c": [0.0, 0.0, 5.212]}, "about": "Its lattice was relaxed beforehand in our DFT code, with r²SCAN.", "conduction_edge_at": "Γ", "valence_edge_at": "Γ"}, "cell": {"about": "One neutral dopant in a periodic cell with the undoped lattice, so the dopants form an ordered array, all of them substitutional, with no pairs, clusters or compensating defects. It doesn't show whether so much can be dissolved, or how much of it would be active in a real sample. In particular, one neutral dopant can't form a negative DX centre by taking another's electron.", "formula": "Zn35O36B", "nearest_dopants_apart_ang": 9.7, "vectors_ang": [[9.706, 0.0, 0.0], [4.853, 8.406, 0.0], [0.0, 0.0, 10.423]]}, "structure": {"method": "r²SCAN in VASP 6.6.1 (our patched build), on a k-mesh of 3×3×3, through Γ, with our own optimiser. PBEsol first relaxed 6 starts with no symmetry in a cell of 72 atoms: the dopant on its site, with its neighbours moved out or in, with a bond broken in either of two ways, and shaken. r²SCAN then relaxed the lowest few there, each with the symmetry that it nearly had, and the best once more with no symmetry and a bond stretched. A form with less symmetry is taken only if it's lower by about 0.03 eV. In r²SCAN, a dopant whose valence differs from the replaced atom's began with a moment, and unless one is given lost it, or was lower without it. A hybrid's own relaxation, which wasn't run, might trap a carrier that this leaves free.", "site": "Zn site, beside 4 O", "point_group": "3m", "keeps_the_site's_symmetry": true, "dopant's_move_ang": 0.02, "bonds_ang": ["O 1.526", "O 1.537", "O 1.537", "O 1.537"], "the_replaced_atom's_bonds_ang": ["O 1.971", "O 1.971", "O 1.971", "O 1.978"], "atoms_near_the_dopant_ang": ["B 0.000 0.000 0.000", "O 0.000 0.000 1.526", "O -1.258 -0.726 -0.504", "O 0.000 1.452 -0.504", "O 1.257 -0.726 -0.504", "Zn -1.590 -0.918 2.501", "Zn 0.000 1.836 2.501", "Zn 1.590 -0.918 2.501", "Zn -1.565 -0.903 -2.553", "Zn 0.000 1.807 -2.553", "Zn 1.565 -0.903 -2.553", "Zn 1.609 2.751 -0.023", "Zn -1.578 -2.769 -0.023", "Zn 3.187 0.018 -0.023", "Zn 1.578 -2.769 -0.023", "Zn -3.187 0.018 -0.023", "Zn -1.609 2.751 -0.023", "O 0.000 0.000 -3.296", "O 1.617 2.794 1.941", "O -1.611 -2.797 1.941", "O 3.228 0.003 1.941", "O 1.611 -2.797 1.941", "O -3.228 0.003 1.941", "O -1.617 2.794 1.941", "O 3.230 1.865 -0.666", "O 0.000 -3.729 -0.666", "O -3.230 1.865 -0.666"]}, "lattice_strain": {"method": "r²SCAN in VASP 6.6.1 (our patched build): the doped cell's stress, less the undoped cell's and corrected for the plane waves' cutoff and the forces left on its atoms, over the host's stiffness. This is the strain that would free the cell, to first order, averaged over the dopant's orientations. It includes the free carriers' own effect. The bands below are at the undoped lattice, and the gap's further change is the undoped host's under this strain, in r²SCAN.", "known_error": "Against measured lattices, for 17 dopants in Si, Ge, diamond, GaAs, GaSb and two oxides, the median error in the strain over the dopants' density was 0.25 Å³, or 9%, with every sign right, which passed our check. In those oxides, Nb's in SrTiO₃ was 1% too large, and Sn's in In₂O₃ 37% too small. It has no layered host.", "mean_linear_strain_percent": -0.486, "by_axis_percent": {"across c": -0.526, "along c": -0.406}, "linear_strain_over_the_dopants'_density_ang3": -4.13, "gap's_further_change_eV": 0.02}, "bands": {"method": "Each method is a self-consistent run in VASP 6.6.1 (our patched build) on the structure above, with a Gaussian smearing of 0.08 eV and no spin–orbit coupling. Our own script unfolds its orbitals by projecting them on the host's Bloch states. A doped cell's band edge is where most of the weight of the host's edge state has gone, so the dopant's own states may lie in the gap beyond it. Where the dopant splits degenerate states, an edge or valley is the mean of those that fold onto one k-point of the cell. Changes are from the same cell with no dopant, and an edge's own shift is against the mean potential at the cores of the host's atoms beyond the dopant's neighbours. A share on an atom is that of the weight within all the atoms' spheres. Carriers count as free where over half of their orbital (or 35%, if that gives a whole number of them) lies on the host's few states nearest the edge, or nearly all on its nearest dozen, and the edge itself holds some. Two filled orbitals that share one such state evenly count as one. The plane waves reach 430 eV, with the PAW files B_GW, O_GW and Zn_GW. The undoped host's Fermi surface for that many carriers comes from fine k-meshes of its primitive cell, in the same method, at 0 K, and gives the rigid bands' values. The unfolded band's shift and slope at one pair of k-points then give the values with the dopant, and those with the same carriers in a uniform background in its place. Those points lie away from the array's Bragg planes, on HSE06's surface for the nearest of 0.5, 1, 2 or 3 carriers in the cell. An ordered array also slows an orbital just by mixing in the host's states that it folds nearby, as a random alloy wouldn't. So the slope is divided by that which the same mixture of up to 14 of the nearest would have in the rigid bands. The Fermi level and the edges keep the array's repulsion between those states, except among nearly level ones, whose mean is taken. The optical mass is ne²/ε₀ωp², with ωp unscreened, so a measured plasma edge lies lower by about √ε∞. It has no enhancement by phonons. None of these functionals has the carriers' dynamical screening, which narrows a real doped crystal's gap, and only the hybrid has part of their exchange. The absorption edge is the lowest vertical transition that the carriers don't block, whether or not it's allowed, with no excitons or band tails. The band that holds no carriers is taken to shift as its edge does. The array folds host states near the conduction edge onto each other, and the dopant's self-consistent potential mixes them. The scattering potential is the root-mean-square matrix element between those that first become nearly level, about 1.05 eV from the edge and 0.60 Å⁻¹ apart, times the cell's volume. Where a second band is nearly level at the same wavevector, the mean includes the element with it too, which may be zero by symmetry. In the Born approximation the rate of scattering between them goes as its square. It isn't a mobility, and says nothing of scattering between other states. It's left out where the dopant mixes them strongly with further levels.", "known_error": "The masses missed our check against measured plasma energies: for 10 pairs of host and dopant, HSE06's median error was 32%, and the meta-GGAs' 19 to 34%. In HSE06, Mo in In₂O₃ got no mass, and counts as a miss. P in Ge was within 1%, Sn in In₂O₃ about 10% too light, C in GaAs 45% too heavy, and Nb in SrTiO₃ 65% too light. Two labs' masses for Al in ZnO themselves differ by a factor of 1.8. The rise of the absorption edge, or of the Fermi level over the valence edge, missed our check: for 10 donors in oxides and GaN, HSE06's was always above the measured one, by a median of 0.24 eV, or 82%, and the meta-GGAs' by 0.23 to 0.29 eV. It had the right order in 39 of the 41 pairs of one lab's samples that differ by over 0.05 eV. The gap's narrowing by carriers missed our check: for Si in β-Ga₂O₃ and Zn in GaAs, HSE06 gave only about 12% of that inferred from measurements, and the meta-GGAs about 5%. In our tests on F in ZnO and Al in Si, a cutoff of 620 eV with finer grids moved the meta-GGAs' change of gap, Fermi level and mass by at most 1%. For Al in 54 atoms of Si, a finer k-mesh moved HSE06's by 3%, 1% and under 1%. The array's shape matters. For 147 dopants in two shapes of cell, scaled to one concentration, r²SCAN's change of gap differed by a median of 0.012 eV (28% of it), and for one in ten by over 0.04 eV, or more than its own size. Between two shapes of cell, for 120 donors and acceptors in r²SCAN, the dopant's effect on the Fermi level differed by a median of 0.006 eV (2% of its depth), and for one in ten by over 0.04 eV (9%). Its effect on the mass differed by under 4% of the mass for nine in ten.", "HSE06, a screened hybrid": {"k_mesh": "2×2×2, shifted off Γ", "spin": "It was run without spin.", "outcome": "Each dopant gives 1 free electron to the host's conduction band, or 1.2×10²¹ cm⁻³.", "undoped_gap_eV": 2.514, "gap_change_eV": -0.168, "conduction_edge": {"shift_eV": -0.206, "weight_kept_percent": 97, "on_the_dopant_percent": 0.8}, "valence_edge": {"shift_eV": -0.038, "weight_kept_percent": 85, "on_the_dopant_percent": 0.0}, "free_electrons": {"with_the_dopant": {"fermi_level_above_the_conduction_edge_eV": 1.185, "fermi_level_above_the_valence_edge_eV": 3.531, "absorption_edge's_rise_eV": 1.158, "optical_mass_in_electron_masses": 0.447, "unscreened_plasma_energy_eV": 1.9}, "undoped_in_a_uniform_background": {"gap_change_eV": -0.136, "fermi_level_above_the_conduction_edge_eV": 1.214, "absorption_edge's_rise_eV": 1.219, "optical_mass_in_electron_masses": 0.437, "unscreened_plasma_energy_eV": 1.93}, "undoped_with_rigid_bands": {"fermi_level_above_the_conduction_edge_eV": 1.175, "absorption_edge's_rise_eV": 1.316, "optical_mass_in_electron_masses": 0.447, "optical_mass_by_axis": {"across c": 0.453, "along c": 0.435}, "unscreened_plasma_energy_eV": 1.9, "states_at_the_fermi_level_per_eV_cm3": 1.9e+21}}, "band_at_the_fermi_surface": {"slope_over_the_undoped_band's": 1.0, "with_only_the_seven_nearest_put_down_to_the_array": 1.0, "with_the_array's_own_slowing": 0.99, "weight_kept_percent": 94, "on_the_dopant_percent": 0.6, "mostly_in_its_shell": "s", "on_the_replaced_atom_when_undoped_percent": 1.3}, "scattering_potential_for_electrons_eV_ang3": 59.0}, "r²SCAN, a meta-GGA": {"k_mesh": "4×4×4, shifted off Γ", "spin": "It was run without spin.", "outcome": "Each dopant gives 1 free electron to the host's conduction band, or 1.2×10²¹ cm⁻³.", "undoped_gap_eV": 1.232, "gap_change_eV": -0.049, "conduction_edge": {"shift_eV": -0.092, "weight_kept_percent": 97, "on_the_dopant_percent": 0.8}, "valence_edge": {"shift_eV": -0.043, "weight_kept_percent": 85, "on_the_dopant_percent": 0.0}, "free_electrons": {"with_the_dopant": {"fermi_level_above_the_conduction_edge_eV": 1.193, "fermi_level_above_the_valence_edge_eV": 2.377, "absorption_edge's_rise_eV": 1.279, "optical_mass_in_electron_masses": 0.48, "unscreened_plasma_energy_eV": 1.84}, "undoped_in_a_uniform_background": {"gap_change_eV": -0.025, "fermi_level_above_the_conduction_edge_eV": 1.222, "absorption_edge's_rise_eV": 1.332, "optical_mass_in_electron_masses": 0.469, "unscreened_plasma_energy_eV": 1.86}, "undoped_with_rigid_bands": {"fermi_level_above_the_conduction_edge_eV": 1.216, "absorption_edge's_rise_eV": 1.35, "optical_mass_in_electron_masses": 0.47, "optical_mass_by_axis": {"across c": 0.477, "along c": 0.457}, "unscreened_plasma_energy_eV": 1.86, "states_at_the_fermi_level_per_eV_cm3": 2e+21}, "rigid_bands'_change_with_spin_orbit_coupling": {"fermi_level's_depth_eV": 0.001, "optical_mass_percent": 0}}, "band_at_the_fermi_surface": {"slope_over_the_undoped_band's": 0.98, "with_only_the_seven_nearest_put_down_to_the_array": 0.98, "with_the_array's_own_slowing": 0.97, "weight_kept_percent": 94, "on_the_dopant_percent": 0.5, "mostly_in_its_shell": "s", "on_the_replaced_atom_when_undoped_percent": 1.2}, "scattering_potential_for_electrons_eV_ang3": 45.0}, "TASK, a meta-GGA made for band gaps": {"k_mesh": "4×4×4, shifted off Γ", "spin": "It was run without spin.", "outcome": "Each dopant gives 1 free electron to the host's conduction band, or 1.2×10²¹ cm⁻³.", "undoped_gap_eV": 2.069, "gap_change_eV": -0.094, "conduction_edge": {"shift_eV": -0.135, "weight_kept_percent": 97, "on_the_dopant_percent": 0.8}, "valence_edge": {"shift_eV": -0.041, "weight_kept_percent": 85, "on_the_dopant_percent": 0.0}, "free_electrons": {"with_the_dopant": {"fermi_level_above_the_conduction_edge_eV": 1.12, "fermi_level_above_the_valence_edge_eV": 3.095, "absorption_edge's_rise_eV": 1.164, "optical_mass_in_electron_masses": 0.47, "unscreened_plasma_energy_eV": 1.86}, "undoped_in_a_uniform_background": {"gap_change_eV": -0.068, "fermi_level_above_the_conduction_edge_eV": 1.15, "absorption_edge's_rise_eV": 1.22, "optical_mass_in_electron_masses": 0.458, "unscreened_plasma_energy_eV": 1.88}, "undoped_with_rigid_bands": {"fermi_level_above_the_conduction_edge_eV": 1.139, "absorption_edge's_rise_eV": 1.277, "optical_mass_in_electron_masses": 0.46, "optical_mass_by_axis": {"across c": 0.467, "along c": 0.446}, "unscreened_plasma_energy_eV": 1.88, "states_at_the_fermi_level_per_eV_cm3": 2e+21}}, "band_at_the_fermi_surface": {"slope_over_the_undoped_band's": 0.98, "with_only_the_seven_nearest_put_down_to_the_array": 0.98, "with_the_array's_own_slowing": 0.97, "weight_kept_percent": 94, "on_the_dopant_percent": 0.6, "mostly_in_its_shell": "s", "on_the_replaced_atom_when_undoped_percent": 1.2}, "scattering_potential_for_electrons_eV_ang3": 56.0}, "LAK, a meta-GGA made for gaps and bonding": {"k_mesh": "4×4×4, shifted off Γ", "spin": "It was run without spin.", "outcome": "Each dopant gives 1 free electron to the host's conduction band, or 1.2×10²¹ cm⁻³.", "undoped_gap_eV": 1.465, "gap_change_eV": -0.05, "conduction_edge": {"shift_eV": -0.092, "weight_kept_percent": 97, "on_the_dopant_percent": 0.8}, "valence_edge": {"shift_eV": -0.042, "weight_kept_percent": 85, "on_the_dopant_percent": 0.0}, "free_electrons": {"with_the_dopant": {"fermi_level_above_the_conduction_edge_eV": 1.158, "fermi_level_above_the_valence_edge_eV": 2.573, "absorption_edge's_rise_eV": 1.242, "optical_mass_in_electron_masses": 0.48, "unscreened_plasma_energy_eV": 1.84}, "undoped_in_a_uniform_background": {"gap_change_eV": -0.009, "fermi_level_above_the_conduction_edge_eV": 1.185, "absorption_edge's_rise_eV": 1.309, "optical_mass_in_electron_masses": 0.469, "unscreened_plasma_energy_eV": 1.86}, "undoped_with_rigid_bands": {"fermi_level_above_the_conduction_edge_eV": 1.181, "absorption_edge's_rise_eV": 1.315, "optical_mass_in_electron_masses": 0.469, "optical_mass_by_axis": {"across c": 0.475, "along c": 0.458}, "unscreened_plasma_energy_eV": 1.86, "states_at_the_fermi_level_per_eV_cm3": 2e+21}}, "band_at_the_fermi_surface": {"slope_over_the_undoped_band's": 0.98, "with_only_the_seven_nearest_put_down_to_the_array": 0.98, "with_the_array's_own_slowing": 0.97, "weight_kept_percent": 94, "on_the_dopant_percent": 0.6, "mostly_in_its_shell": "s", "on_the_replaced_atom_when_undoped_percent": 1.2}, "scattering_potential_for_electrons_eV_ang3": 50.0}, "agreement": "The methods agree on the number of free carriers. At the undoped lattice the gap narrows in HSE06, r²SCAN, TASK and LAK. Against the rigid bands', the optical mass changes by no more than 8% in HSE06, r²SCAN, TASK and LAK."}, "run_times": ["PBEsol relaxation of a doped cell in VASP, 6 runs (72 atoms): 1,143 to 2,076 s each on 8 vCPUs (AMD EPYC, Intel Xeon).", "r²SCAN relaxation of a doped cell in VASP, 2 runs (72 atoms): 1,207 to 4,617 s each on 32 vCPUs (AMD EPYC, Intel Xeon).", "r²SCAN bands of the doped cell in VASP (72 atoms): 945 s on 32 vCPUs (AMD EPYC).", "r²SCAN stress of the doped cell in VASP (72 atoms): 1,646 s on 16 vCPUs (Intel Xeon).", "r²SCAN stress of the undoped cell in VASP (72 atoms): 1,327 s on 16 vCPUs (AMD EPYC).", "r²SCAN bands of the undoped cell in VASP (72 atoms): 397 s on 32 vCPUs (AMD EPYC).", "r²SCAN bands of the undoped cell with carriers in a uniform background in VASP (72 atoms): 631 s on 32 vCPUs (AMD EPYC).", "TASK bands of the doped cell in VASP (72 atoms): 877 s on 32 vCPUs (AMD EPYC).", "TASK bands of the undoped cell in VASP (72 atoms): 701 s on 32 vCPUs (AMD EPYC).", "TASK bands of the undoped cell with carriers in a uniform background in VASP (72 atoms): 795 s on 32 vCPUs (AMD EPYC).", "LAK bands of the doped cell in VASP (72 atoms): 765 s on 32 vCPUs (AMD EPYC).", "LAK bands of the undoped cell in VASP (72 atoms): 556 s on 32 vCPUs (AMD EPYC).", "LAK bands of the undoped cell with carriers in a uniform background in VASP (72 atoms): 616 s on 32 vCPUs (AMD EPYC).", "HSE06 bands of the doped cell in VASP (72 atoms): 3,093 s on 32 vCPUs (AMD EPYC).", "HSE06 bands of the undoped cell in VASP (72 atoms): 3,887 s on 32 vCPUs (Intel Xeon).", "HSE06 bands of the undoped cell with carriers in a uniform background in VASP (72 atoms): 5,022 s on 32 vCPUs (AMD EPYC)."]}